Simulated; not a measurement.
{"material": "amorphous SiO₂/largely crystalline HfO₂ with an oxide layer of 75% Ta and 25% In", "family": "dipole layers between amorphous silica and largely crystalline hafnia", "design": {"dopant": "In", "codopant": "Ta", "share": 75}, "added_cations_1e14_per_cm2": {"In": 1.81, "Ta": 5.44}, "method": "Learned potentials made this structure. NEP89 quenched the two films, and PET-MAD relaxed them, and then, with every mass set to 25 u, melted the middle of the stack at 5000 K, held it at 3200 K for 4.5 ps, cooled it to 1400 K in 9 ps and then to 100 K, and relaxed it. r²SCAN at 500 eV (PAW, Γ point, dipole correction) then relaxed it for up to 12 steps, towards 0.12 eV/Å. Atoms tagged 0 stayed where the potentials put them, and those tagged 2 moved as one body. The undoped stacks' and crystalline oxides' values were calculated beforehand in the DFT code, with the same PAW files. A threshold shift is the vacuum step of a blank, which is the same stack with a layer of HfO₂, less this stack's.", "check_against_measurements": "This method missed its check: for six elements, differences between mean shifts were 0.32 V off, where 0.25 was allowed and predicting no change gives 0.44. That supports a large change's direction, and not its size. The other quantities are unchecked. No measured shift was compared for In.", "limits": "There is no silicon channel, gate metal or fixed charge, and the layer was put at the interface by hand. The potentials have no explicit long-range electrostatics. PET-MAD's energies favour large dipoles more than r²SCAN's do, so it probably exaggerates differences between layers. The slab's free faces can set its gap. The melt's height is fixed by an assumed volume for each oxide, which the added thickness mostly repeats.", "note": "This is one small glass. Its step scatters from glass to glass by 0.6 to 1.2 V, depending on the layer, so only the mean of many is a prediction. A state's shares are as the DFT code divides it among the atoms, and another division would give other shares.", "zero_of_the_shifts": "The blank only adds HfO₂ to HfO₂, which should shift nothing, yet its vacuum step lies 0.26 ± 0.05 V from that of the stack with no layer, for an unknown cause. So the zero of these shifts is unsure by about that much, and those from the blank were mostly more negative than the measured ones. This layer's mean shift is negative from the blank and positive from the stack with no layer, so the calculation doesn't show which way it moves a threshold.", "threshold_shift_of_all_cells_V": {"mean": -0.148, "standard_error": 0.063, "cells": 125, "mean_from_the_stack_with_no_layer": 0.108}, "r2SCAN": {"vacuum_step_hafnia_less_silica_eV": -0.863, "slab_gap_eV": 3.266, "highest_filled_state_shares": {"O": 0.95, "Si": 0.0, "Hf": 0.03, "Ta": 0.0, "In": 0.01}, "lowest_empty_state_shares": {"O": 0.5, "Si": 0.02, "Hf": 0.08, "Ta": 0.09, "In": 0.31}, "threshold_shift_V": -0.817, "largest_force_left_eV_per_angstrom": 0.055, "dopants": {"In": {"effective_coordination_number": 4.4, "oxygen_bond_angstrom": 2.119, "share_of_its_oxygens_on_Si": 0.22, "share_of_its_oxygens_on_Hf": 0.56}, "Ta": {"effective_coordination_number": 4.69, "oxygen_bond_angstrom": 1.912, "share_of_its_oxygens_on_Si": 0.17, "share_of_its_oxygens_on_Hf": 0.54}}, "Si_O_Si_bridges": 45, "oxygens_on_one_Si": 6, "O_O_bonds": 0}, "structure_from_the_learned_potentials": {"cell_angstrom": [10.5, 10.5, 30.0], "elements": "O O Si O O Si O Si Si O O O Si O O O O O O O O O O Si O O O O O Si Si O Si Si O O O O Si O O O O Si Si O Si Si Si O O Si Si O Si O O O Si O O O Si O Si O O Si O O O Si O O Hf O O O Hf O Hf O O O O O O Hf O O Hf O O O O O Hf O Hf O Hf O Hf O Hf Hf O Hf Hf Hf O Hf O O Hf O O Hf O Hf O Hf O O O O O O O O Hf Hf O Hf O O O O Hf O Hf O O O Ta Ta O O In O O O O Ta Ta O O O O O Ta O In O O O O O Ta O", "tags": "10111001000001111011110001100110010111100010001010000010110100100001101012122121121112211211112112221122221222212121212211221221111211122221121211111111111111111111111111", "positions_angstrom": [[6.466, 6.739, 10.931], [4.267, 9.809, 8.9], [2.421, 2.775, 10.605], [9.173, 10.07, 14.631], [1.077, 2.595, 11.522], [1.011, 0.326, 6.853], [6.202, 9.382, 6.98], [6.463, 1.53, 12.755], [4.406, 6.244, 7.322], [1.91, 1.123, 5.752], [3.037, 5.492, 7.712], [6.726, 3.792, 5.292], [10.164, 8.204, 6.74], [1.282, 6.754, 9.858], [7.268, 1.213, 14.078], [1.872, 7.581, 12.325], [9.291, 3.932, 11.096], [7.624, 4.59, 7.71], [2.077, 9.542, 10.639], [4.692, 7.986, 16.645], [3.609, 3.448, 11.468], [2.934, 1.368, 10.023], [8.337, 10.475, 7.97], [10.288, 6.881, 9.282], [7.386, 8.302, 9.019], [1.977, 3.845, 9.463], [7.501, 2.006, 11.613], [5.408, 3.419, 7.574], [9.9, 5.67, 8.276], [1.972, 9.2, 12.235], [4.833, 9.56, 13.09], [10.489, 1.35, 7.558], [3.357, 1.663, 6.278], [2.072, 6.422, 11.205], [8.288, 2.269, 6.639], [1.265, 5.148, 11.798], [3.676, 6.393, 10.909], [5.069, 5.331, 12.737], [7.688, 7.745, 10.511], [9.252, 4.658, 5.788], [2.946, 2.609, 7.559], [0.332, 9.541, 6.127], [3.241, 9.866, 12.959], [2.288, 4.052, 7.888], [7.985, 3.82, 6.32], [8.599, 2.178, 9.274], [8.05, 3.033, 10.512], [4.647, 9.438, 7.359], [2.799, 10.369, 9.426], [0.233, 6.815, 6.105], [1.908, 10.267, 8.077], [6.268, 4.406, 8.563], [8.918, 1.454, 7.877], [4.84, 5.424, 5.956], [4.369, 3.869, 12.829], [10.433, 8.205, 8.354], [0.658, 9.632, 13.127], [6.726, 3.891, 10.025], [7.622, 9.087, 7.634], [9.144, 6.963, 10.425], [4.16, 0.255, 6.506], [5.475, 5.844, 8.53], [0.204, 3.913, 11.916], [4.175, 7.852, 7.112], [10.364, 5.351, 6.744], [8.543, 8.26, 6.581], [1.026, 4.237, 6.887], [5.07, 6.638, 11.76], [5.007, 8.041, 12.559], [4.233, 2.712, 5.362], [5.472, 2.756, 13.133], [5.255, 3.833, 5.977], [9.408, 6.823, 18.008], [6.717, 0.758, 24.647], [6.546, 2.818, 20.407], [6.72, 4.258, 24.657], [1.466, 0.756, 24.648], [9.027, 9.209, 19.714], [2.761, 9.499, 24.279], [9.637, 3.795, 18.657], [6.078, 6.006, 20.353], [9.487, 2.506, 22.888], [8.151, 1.486, 20.145], [1.06, 8.864, 18.562], [6.114, 6.812, 18.417], [9.158, 7.758, 24.7], [6.765, 6.005, 22.696], [2.13, 6.36, 20.669], [5.402, 4.292, 21.163], [6.762, 9.508, 22.69], [9.494, 5.486, 19.848], [10.488, 0.645, 21.092], [3.911, 5.893, 19.494], [7.95, 6.712, 20.195], [6.766, 2.514, 22.694], [2.824, 8.196, 20.541], [9.537, 2.946, 16.928], [1.514, 6.002, 22.696], [2.764, 2.502, 24.282], [6.718, 7.759, 24.649], [7.701, 10.161, 20.791], [6.62, 4.048, 18.847], [8.013, 9.505, 24.274], [4.234, 9.501, 22.888], [0.1, 0.756, 23.174], [8.014, 2.504, 24.278], [6.465, 9.388, 19.455], [8.014, 6.005, 24.281], [2.762, 6.0, 24.283], [0.099, 7.755, 23.175], [3.907, 7.752, 24.706], [2.937, 1.459, 18.827], [3.912, 4.25, 24.708], [1.097, 2.136, 19.123], [5.348, 7.752, 23.178], [0.376, 7.584, 21.086], [4.236, 6.002, 22.895], [7.48, 0.38, 15.839], [1.466, 7.752, 24.651], [0.103, 4.255, 23.178], [4.649, 2.342, 19.194], [1.024, 9.443, 20.466], [9.158, 0.752, 24.699], [9.485, 9.506, 22.882], [0.375, 8.71, 16.116], [3.906, 0.747, 24.701], [1.516, 2.512, 22.695], [5.332, 7.747, 21.083], [0.348, 4.371, 21.039], [2.753, 0.219, 20.414], [4.487, 9.52, 20.284], [5.353, 4.254, 23.182], [2.567, 6.754, 17.26], [10.045, 2.549, 20.391], [7.744, 2.051, 16.927], [4.239, 2.505, 22.894], [1.512, 9.503, 22.692], [9.162, 4.253, 24.702], [5.348, 0.752, 23.176], [8.676, 4.443, 15.857], [7.823, 8.109, 18.447], [1.469, 4.255, 24.656], [7.625, 9.17, 16.815], [9.486, 6.005, 22.892], [0.523, 10.328, 15.223], [4.292, 9.787, 16.376], [5.612, 0.223, 12.264], [5.638, 0.635, 21.07], [5.654, 2.908, 17.363], [7.92, 8.887, 11.623], [8.334, 3.987, 20.78], [3.302, 3.834, 14.081], [4.683, 4.708, 16.757], [0.754, 7.339, 17.477], [4.363, 6.302, 17.635], [2.565, 9.989, 15.805], [5.534, 0.869, 16.495], [0.977, 6.042, 19.116], [9.076, 6.724, 13.791], [0.753, 3.662, 15.98], [2.254, 2.832, 15.308], [3.972, 10.109, 18.312], [9.208, 8.663, 13.132], [3.115, 2.144, 16.797], [1.549, 1.418, 14.413], [10.338, 3.983, 13.489], [10.271, 1.052, 16.432], [0.536, 6.225, 15.793], [9.846, 5.346, 14.745], [5.275, 9.658, 14.641]]}, "structure_after_r2SCAN": {"cell_angstrom": [10.5, 10.5, 30.0], "elements": "O O Si O O Si O Si Si O O O Si O O O O O O O O O O Si O O O O O Si Si O Si Si O O O O Si O O O O Si Si O Si Si Si O O Si Si O Si O O O Si O O O Si O Si O O Si O O O Si O O Hf O O O Hf O Hf O O O O O O Hf O O Hf O O O O O Hf O Hf O Hf O Hf O Hf Hf O Hf Hf Hf O Hf O O Hf O O Hf O Hf O Hf O O O O O O O O Hf Hf O Hf O O O O Hf O Hf O O O Ta Ta O O In O O O O Ta Ta O O O O O Ta O In O O O O O Ta O", "tags": "10111001000001111011110001100110010111100010001010000010110100100001101012122121121112211211112112221122221222212121212211221221111211122221121211111111111111111111111111", "positions_angstrom": [[6.458, 6.712, 10.919], [4.267, 9.809, 8.9], [2.391, 2.762, 10.601], [9.177, 10.006, 14.696], [1.033, 2.578, 11.486], [1.011, 0.326, 6.853], [6.202, 9.382, 6.98], [6.458, 1.451, 12.718], [4.406, 6.244, 7.322], [1.91, 1.123, 5.752], [3.037, 5.492, 7.712], [6.726, 3.792, 5.292], [10.164, 8.204, 6.74], [1.283, 6.754, 9.858], [7.304, 1.136, 14.013], [1.866, 7.548, 12.334], [9.258, 3.928, 11.085], [7.624, 4.59, 7.71], [2.124, 9.536, 10.678], [4.646, 7.808, 16.562], [3.573, 3.421, 11.476], [2.918, 1.366, 10.007], [8.337, 10.475, 7.97], [10.288, 6.881, 9.282], [7.386, 8.302, 9.019], [1.973, 3.843, 9.457], [7.461, 1.968, 11.568], [5.408, 3.419, 7.574], [9.9, 5.67, 8.276], [2.006, 9.164, 12.274], [4.9, 9.462, 13.138], [10.489, 1.35, 7.558], [3.357, 1.663, 6.278], [2.066, 6.398, 11.21], [8.288, 2.269, 6.639], [1.235, 5.13, 11.781], [3.676, 6.366, 10.94], [5.089, 5.228, 12.72], [7.684, 7.728, 10.516], [9.252, 4.658, 5.788], [2.946, 2.609, 7.559], [0.332, 9.541, 6.127], [3.302, 9.75, 13.025], [2.288, 4.052, 7.888], [7.985, 3.82, 6.32], [8.599, 2.178, 9.274], [8.028, 3.02, 10.508], [4.647, 9.438, 7.359], [2.799, 10.358, 9.436], [0.233, 6.815, 6.105], [1.908, 10.267, 8.077], [6.268, 4.406, 8.563], [8.918, 1.454, 7.877], [4.84, 5.424, 5.956], [4.349, 3.783, 12.846], [10.433, 8.205, 8.354], [0.683, 9.599, 13.15], [6.713, 3.886, 10.02], [7.622, 9.087, 7.634], [9.139, 6.948, 10.412], [4.16, 0.255, 6.506], [5.475, 5.844, 8.53], [0.172, 3.898, 11.904], [4.175, 7.852, 7.112], [10.364, 5.351, 6.744], [8.543, 8.26, 6.581], [1.026, 4.237, 6.887], [5.085, 6.563, 11.782], [5.058, 7.928, 12.649], [4.233, 2.712, 5.362], [5.43, 2.638, 13.115], [5.255, 3.833, 5.977], [9.399, 6.687, 17.974], [6.814, 0.6, 24.69], [6.638, 2.641, 20.444], [6.817, 4.099, 24.7], [1.562, 0.598, 24.69], [9.005, 9.004, 19.707], [2.858, 9.34, 24.321], [9.695, 3.552, 18.644], [6.044, 5.841, 20.328], [9.584, 2.348, 22.93], [8.236, 1.305, 20.151], [1.088, 8.715, 18.615], [6.058, 6.703, 18.402], [9.255, 7.6, 24.742], [6.862, 5.846, 22.738], [2.108, 6.176, 20.68], [5.496, 4.118, 21.194], [6.859, 9.35, 22.732], [9.489, 5.273, 19.812], [10.566, 0.468, 21.124], [3.912, 5.71, 19.484], [7.928, 6.476, 20.122], [6.863, 2.356, 22.736], [2.892, 8.008, 20.553], [9.467, 2.831, 16.877], [1.61, 5.844, 22.738], [2.861, 2.344, 24.324], [6.814, 7.601, 24.691], [7.754, 9.992, 20.806], [6.705, 3.913, 18.877], [8.11, 9.346, 24.316], [4.33, 9.342, 22.93], [0.196, 0.598, 23.216], [8.111, 2.346, 24.32], [6.479, 9.23, 19.48], [8.111, 5.847, 24.323], [2.859, 5.842, 24.325], [0.196, 7.597, 23.217], [4.004, 7.594, 24.748], [3.034, 1.348, 18.866], [4.009, 4.092, 24.75], [1.285, 2.076, 19.31], [5.445, 7.594, 23.22], [0.455, 7.45, 21.131], [4.333, 5.844, 22.937], [7.29, 0.177, 15.735], [1.562, 7.594, 24.693], [0.199, 4.097, 23.22], [4.783, 2.164, 19.213], [1.15, 9.293, 20.514], [9.255, 0.594, 24.741], [9.582, 9.348, 22.925], [0.389, 8.658, 16.19], [4.003, 0.589, 24.743], [1.613, 2.354, 22.737], [5.394, 7.582, 21.124], [0.41, 4.266, 21.052], [2.852, 0.06, 20.435], [4.547, 9.342, 20.332], [5.45, 4.096, 23.224], [2.539, 6.587, 17.28], [10.14, 2.382, 20.444], [7.717, 1.853, 16.817], [4.335, 2.346, 22.937], [1.609, 9.345, 22.734], [9.258, 4.095, 24.744], [5.444, 0.594, 23.218], [8.62, 4.382, 15.863], [7.798, 7.953, 18.435], [1.566, 4.096, 24.698], [7.535, 9.024, 16.806], [9.583, 5.847, 22.934], [0.536, 10.262, 15.279], [4.276, 9.632, 16.42], [5.632, 0.114, 12.253], [5.726, 0.48, 21.11], [5.736, 2.794, 17.382], [7.93, 8.837, 11.658], [8.44, 3.778, 20.808], [3.295, 3.75, 14.102], [4.697, 4.547, 16.753], [0.742, 7.218, 17.502], [4.343, 6.143, 17.612], [2.591, 9.882, 15.78], [5.434, 0.775, 16.512], [0.95, 5.898, 19.116], [9.052, 6.656, 13.799], [0.673, 3.62, 15.928], [2.22, 2.777, 15.351], [3.992, 9.922, 18.319], [9.235, 8.607, 13.168], [3.021, 2.073, 16.861], [1.572, 1.352, 14.442], [10.306, 3.94, 13.469], [10.406, 1.014, 16.511], [0.524, 6.196, 15.756], [9.817, 5.276, 14.764], [5.431, 9.598, 14.678]]}, "run_times": ["melt and quench of 2 cells with the learned potential PET-MAD, 64 runs (170 atoms): 2,376 to 5,275 s each on 4 vCPUs (AMD EPYC, Intel Xeon).", "r²SCAN relaxation, 128 runs (170 atoms): 103 to 959 s each on 16 vCPUs (AMD EPYC, Intel Xeon).", "HSE06 single point, 4 runs (170 atoms): 453 to 756 s each on 16 vCPUs (AMD EPYC, Intel Xeon)."]}